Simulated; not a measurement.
{"formula": "Sc4SnSiN", "space_group": "Cmcm", "property": "Mössbauer parameters", "of": {"nucleus": "119Sn"}, "method": {"name": "r²SCAN", "program": "dft", "known_error": "In our tests its isomer shifts missed 27 measured ones by 0.12 mm/s on average, and its splittings were typically a quarter off, and too large for tin(II)."}, "notes": ["The parameters are for atoms at rest. Velocities are for the γ ray of 23.87 keV. The splitting has the sign of eQVzz, for the excited level's tabulated quadrupole moment Q of −132 mb (Stone, IAEA, INDC(NDS)-0833, 2021).", "The hyperfine field rests on the calculated magnetic order, leaves out its orbital and dipolar parts, and isn't given as a value. At Sb in Pd₂MnSb it was 15% too large (Phys. Rev. C 13, OSTI 7362589).", "The isomer shift is against CaSnO₃ or SnO₂, from the density at the nucleus by a straight line that is fitted to the measured shifts of 27 sites. How well it ranks similar crystals hasn't been tested.", "Spin–orbit coupling is left out, which can move the gradients at and beside Sn. In our tests it moved some heavy elements' by next to nothing, and Bi's in Bi₂Se₃ by over half.", "The gradients are those of the magnetic state, whose order, uneven filling of the orbitals or slight distortion can give a site a gradient or an asymmetry that the structure's symmetry forbids."], "caution": "The crystal's structure or ground state is in some doubt; see the notes after the results.", "values": {"sites": {"Sn": {"isomer_shift_mm_per_s": 1.77, "quadrupole_splitting_mm_per_s": 0.34, "Vzz_1e21_V_per_m2": -4.05, "asymmetry": 0.23, "Vzz_axis": "along b (towards a neighbouring Sc)", "contact_hyperfine_field_T": null}}}, "structure": {"cell": {"a": 6.071, "b": 14.616, "c": 6.077}, "sites": [["Sc", "4c", 0, 0.086, 0.25], ["Sc", "4c", 0, 0.405, 0.25], ["Sc", "8d", 0.25, 0.25, 0], ["Sn", "4c", 0, 0.6033, 0.25], ["Si", "4c", 0, 0.8871, 0.25], ["N", "4c", 0, 0.2478, 0.25]], "relaxed_in": "r²SCAN", "starting_structure": "a calculated one from the Alexandria database"}, "ground_state": {"method": "r²SCAN", "program": "dft", "energy_above_hull_meV_per_atom": 76, "magnetic_order": "ferromagnetic", "kind_of_order_is_decided_in_this_method": false}, "notes_on_the_results": {"notes": ["At Sn the calculation gives a contact hyperfine field of −7.3 T, counted as positive along the crystal's net spin moment.", "By Löwdin's projections, Sn's valence shell holds 1.43 s and 3.52 p electrons, of which the p orbital along the axis of Vzz holds 1.20 electrons, and the two across it 1.16 each on average. These counts move charge from anions to cations, so they compare only between sites with like neighbours, and to about 0.03 electron. In our tests an imbalance of under 0.2 electron followed the gradient poorly. In a few test crystals an s electron was worth about +3.6 mm/s of shift, and a p electron −0.4.", "The remaining notes are on the crystal's structure and ground state.", "The magnetic order is undecided, since the lowest states are too close to rank with confidence. DFT often gives a metal weak moments that the real one lacks, so this one's may not be real."]}, "run_times": {"this_property": ["r²SCAN single point with electric field gradients, 2 runs (14 atoms, spin-polarised): 50 s (320 k-points) and 57 s (864 k-points) on 16 vCPUs.", "r²SCAN single point (14 atoms, 320 k-points, spin-polarised): 47 s on 16 vCPUs (Intel Xeon).", "Together these used 41 vCPU-minutes."]}}